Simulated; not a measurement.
{"formula": "CsCmTe4", "space_group": "P4/nbm", "property": "relaxed structure and formation energy", "method": {"name": "r²SCAN+rVV10", "program": "dft", "known_error": "On compounds of Pa to Cm in our tests, with or without rVV10, it missed over 50 measured formation enthalpies by 0.07 to 0.08 eV per atom and 147 volumes by 2.2% on average."}, "notes": ["DFT took every step of the relaxation. No distortion of lower symmetry was looked for, except any that an order of spins or orbitals brings, so the crystal may be unstable against one.", "The values with spin–orbit coupling rest on a further run, with no atom moved and the spins started along c. All the others leave it out. With Pa to Cm we haven't tested the coupling's effect on the formation energy against measurement, and it can differ much between functionals and between programs.", "The hull is built from a list of measured and predicted phases of these elements, in the same method. Most of those were relaxed by a learned potential and then loosely by DFT, which in a few left the potential's cell as it was.", "In our tests the cohesive energies of Th to Cm missed by up to 1 eV per atom.", "The density takes Cm's mass number as 247.", "Our list of phases has no other structure of this formula, so none was compared.", "Nearly all the compounds of Cm from which the hull is built are copies of like elements' compounds, so a missing competing phase is likelier than usual.", "Curium has no stable isotope, so this crystal is radioactive.", "Its gap is called direct or indirect in the zone of the magnetic cell, which is twice as large as the crystal's primitive cell and folds its bands.", "Without spin–orbit coupling, a narrow gap in r²SCAN+rVV10 of a compound of Sb, Te, Hg or Tl can be too wide as well as too narrow.", "r²SCAN+rVV10 can choose the wrong magnetic order, or give one to a crystal that really has none."], "caution": "Some of these results are doubtful; see the notes after them.", "structure": {"origin_choice": 2, "cell": {"a": 6.906, "c": 9.439}, "sites": [["Cs", "2a", 0.25, 0.25, 0], ["Cm", "2b", 0.25, 0.25, 0.5], ["Te", "8m", 0.1067, 0.8933, 0.3035]], "relaxed_in": "r²SCAN+rVV10", "before_relaxation": {"source": "a guess, made by putting other elements into another crystal's structure, with its cell estimated from like compounds, by learned potentials and a fit to DFT's volumes", "space_group": "P4/nbm", "origin_choice": 2, "cell": {"a": 6.969, "c": 9.496}, "sites": [["Cs", "2a", 0.25, 0.25, 0], ["Cm", "2b", 0.25, 0.25, 0.5], ["Te", "8m", 0.1058, 0.8942, 0.3059]]}}, "values": {"formation_energy_eV_per_atom": -1.09, "energy_above_hull_meV_per_atom": 0, "cohesive_energy_eV_per_atom": 3.58, "band_gap_eV": 0.55, "gap_is_direct": false, "least_direct_gap_eV": 0.72, "density_g_per_cm3": 6.57, "volume_Å3_per_atom": 37.52, "magnetic_order": "antiferromagnetic", "kind_of_order_is_decided_in_this_method": true, "net_moment_μB_per_formula_unit": 0.0, "formation_energy_with_spin_orbit_eV_per_atom": -1.073, "band_gap_with_spin_orbit_eV": 0.47, "dimensions_of_bonding": 3, "is_polar": false, "nearest_neighbours_Å": {"Te–Te": 2.8, "Cm–Te": 3.24, "Cs–Te": 3.91}, "neighbours": {"Cs": "8 Te at 3.91 Å", "Cm": "8 Te at 3.24 Å [CmTe₈ square antiprism]", "Te": "1 Te at 2.80 Å, 2 Cm at 3.24 Å and 2 Cs at 3.91 Å"}, "lowest_mixture_of_other_formulas": [{"formula": "CmTe3", "space_group": "Cmcm", "share_of_atoms": 0.381, "formation_energy_eV_per_atom": -1.043, "structure_is_by_analogy": true}, {"formula": "Cs2Te5", "space_group": "Cmcm", "share_of_atoms": 0.333, "formation_energy_eV_per_atom": -0.686, "structure_is_from": "the Materials Project"}, {"formula": "CsCmTe2", "space_group": "P6_3/mmc", "share_of_atoms": 0.286, "formation_energy_eV_per_atom": -1.583, "structure_is_by_analogy": true}], "energy_above_that_mixture_meV_per_atom": -12}, "notes_on_the_results": {"notes": ["Through its 8 Te, Cm shares edges with 4 Cm. That count leaves out Cs.", "The formation energy is relative to bcc Cs, antiferromagnetic distorted double hcp Cm and trigonal Te.", "The relaxed crystal is itself among the listed phases, one built by analogy with a form of CsGdTe₄.", "Spin–orbit coupling changes the gap by at most a third, and on average narrows the direct gaps by under a third of the least one, so the bands are taken not to be inverted by it. Its band edges weren't searched for again with spin–orbit coupling, so its gap with that may be too wide."]}, "run_times": {"relaxation_and_ground_state": ["r²SCAN+rVV10 single point, 4 runs (12 atoms, spin-polarised): from 78 s (36 k-points) to 1.9 min (36 k-points, light settings) on 4 vCPUs (Intel Xeon), summing to 6.1 min.", "r²SCAN+rVV10 single point, 7 runs (spin-polarised): from 29 s (24 atoms, 18 k-points, light settings) to 69 s (12 atoms, 128 k-points) on 16 vCPUs, summing to 5.7 min.", "r²SCAN+rVV10 relaxation, 3 runs (spin-polarised): from 50 s (12 atoms, 96 k-points, 2 steps) to 3.5 min (24 atoms, 48 k-points, 4 steps) on 16 vCPUs (Intel Xeon), summing to 6.2 min.", "r²SCAN+rVV10 single point with band energies, 3 runs (24 atoms, spin-polarised): from 42 s (3×3×3 k-mesh, bands at 11 k-points) to 1.8 min (48 k-points, bands at 35 k-points) on 16 vCPUs, summing to 4.1 min.", "r²SCAN+rVV10+SOC single point with band energies (24 atoms, 3×3×3 k-mesh, bands at 11 k-points): 23 min on 16 vCPUs (Intel Xeon).", "Together these used 11 vCPU-hours."]}}